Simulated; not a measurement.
{"formula": "Rb3SrMg2F9", "space_group": "P-3m1", "property": "spin–orbit splittings at the band edges", "method": {"name": "r²SCAN with spin–orbit coupling", "program": "dft", "known_error": "In our tests on 11 semiconductors with no atom heavier than tellurium, r²SCAN's split-off energies were typically 5% under the measured ones (in Carrier and Wei, arXiv:cond-mat/0403409), while its gaps are usually too narrow, and its spin splittings have had only one test against measurement (Sakano et al., arXiv:1205.3005)."}, "notes": ["The bands, and so the gap, were made self-consistent with spin–orbit coupling, with no atom moved.", "The crystal has an inversion, which with time reversal keeps every level twofold, so no band's spins are split.", "The remaining notes are on the crystal's structure and ground state.", "The gap of a halide in r²SCAN is typically 25 to 35% too narrow, by our tests."], "structure": {"cell": {"a": 5.988, "c": 7.463}, "sites": [["Rb", "1a", 0, 0, 0], ["Rb", "2d", "1/3", "2/3", 0.3224], ["Sr", "1b", 0, 0, 0.5], ["Mg", "2d", "1/3", "2/3", 0.8506], ["F", "3e", 0.5, 0, 0], ["F", "6i", 0.1799, 0.8201, 0.6928]], "relaxed_in": "r²SCAN", "starting_structure": "a calculated one from the Alexandria database"}, "values": {"r²SCAN_gap_without_the_coupling_eV": 7.65, "r²SCAN_gap_with_the_coupling_eV": 7.64, "valence_top_at": "A", "conduction_bottom_at": "Γ", "valence_spin_splitting_meV": 0, "valence_spin_splitting_coefficient_α_eV_Å": 0, "conduction_spin_splitting_meV": 0, "conduction_spin_splitting_coefficient_α_eV_Å": 0}, "ground_state": {"method": "r²SCAN", "program": "dft", "energy_above_hull_meV_per_atom": 28, "magnetic_order": "none"}, "notes_on_the_results": {"notes": ["Without the coupling, neither edge is a threefold level that lies clear of the other bands, so no split-off energy is given."]}, "run_times": {"this_property": ["r²SCAN+SOC single point with band energies (15 atoms, 36 k-points, with a search for the band edges over many further k-points): 19 s on 16 vCPUs (Intel Xeon)."]}}